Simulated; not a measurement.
{"formula": "(NH4)2BeF4", "space_group": "Pnma", "property": "refractive index and optical absorption", "method": {"name": "r²SCAN+rVV10 by independent particles, moved to HSE06's gap, without excitons, local fields, phonons or spin–orbit coupling", "program": "dft", "known_error": "In our tests on three crystals of molecules or rare-gas atoms the refractive index was 6 to 9% too high, partly because their relaxed cells are denser than the measured ones."}, "notes": ["The onsets rest on HSE06's gap, which is too narrow in such crystals, and leave out excitons, which lower a real edge and so take back much of that error, or reverse it. In our two tests, that gap lay 0.3 and 0.4 eV above the measured edge of absorption.", "The remaining notes are on the crystal's structure and ground state.", "In a crystal of molecules, the gap in r²SCAN+rVV10 was typically 35 to 45% narrower than by G₀W₀ in our tests."], "structure": {"cell": {"a": 7.383, "b": 5.95, "c": 10.305}, "sites": [["N", "4c", 0.0652, 0.25, 0.1991], ["N", "4c", 0.3046, 0.25, 0.8988], ["H", "4c", 0.0356, 0.25, 0.2957], ["H", "4c", 0.1672, 0.25, 0.8788], ["H", "4c", 0.3786, 0.25, 0.8143], ["H", "4c", 0.446, 0.25, 0.354], ["H", "8d", 0.1427, 0.1114, 0.1781], ["H", "8d", 0.1626, 0.6107, 0.4525], ["Be", "4c", 0.2428, 0.25, 0.5789], ["F", "4c", 0.248, 0.25, 0.429], ["F", "4c", 0.438, 0.25, 0.6373], ["F", "8d", 0.1484, 0.0325, 0.6247]], "relaxed_in": "r²SCAN+rVV10", "starting_structure": "a measured one from the Crystallography Open Database"}, "values": {"refractive_index_at_long_wavelengths": 1.4, "electronic_permittivity": 1.97, "refractive_index_at_589_nm": 1.41, "refractive_index_at_589_nm_by_polarisation": {"along a": 1.42, "along b": 1.4, "along c": 1.41}, "birefringence_at_long_wavelengths": 0.016, "birefringence_at_589_nm": 0.016, "abbe_number": 120, "onset_of_direct_absorption_at_1_per_μm_eV": 9.32, "onset_above_band_gap_eV": 0.25, "onset_of_direct_absorption_at_10_per_μm_eV": 9.83, "direct_absorption_at_589_nm_per_μm": 0, "efficiency_of_an_ideal_solar_cell_0.5_μm_thick_by_direct_absorption_percent": 0.0}, "measured": ["Measured: refractive index 1.401 (powder, at 589 nm, middle principal value, grain immersion in white light).", "Measured: refractive index 1.404 (greatest principal value).", "Measured: refractive index 1.403 (powder, at 589 nm, greatest principal value, grain immersion in white light).", "Measured: refractive index 1.397 (powder, at 589 nm, least principal value, grain immersion in white light).", "Measured: refractive index 1.399 (middle principal value).", "Measured: refractive index 1.392 (least principal value)."], "ground_state": {"method": "r²SCAN+rVV10", "program": "dft", "energy_above_hull_meV_per_atom": 0, "magnetic_order": "none"}, "notes_on_the_results": {"notes": ["Every transition is moved up by 1.56 eV, which makes the least direct gap 9.07 eV, as in HSE06. That is also its band gap.", "The transition across r²SCAN+rVV10's least direct gap, at Γ, is forbidden or nearly so: its Kane energy 2|p|²/m is under 0.01 eV. The first transition at that point whose mean Kane energy is 1 eV or more lies 0.24 eV higher.", "Some polarisation reaches 1 per μm at 9.30 eV, and at 9.42 eV all of them do, a spread of 0.12 eV. By axis, it is first reached at 9.30 eV along a, 9.42 eV along b and 9.34 eV along c.", "Up to 16 eV, the mean ε₂, smoothed by 0.1 eV, has a peak of 1.5 at 13.6 eV."]}, "run_times": {"this_property": ["HSE06 single point with band energies (60 atoms, 18 k-points, bands at 7 k-points): 39 s on 16 vCPUs (Intel Xeon).", "r²SCAN+rVV10 single point with independent-particle optics (60 atoms, 36 k-points, 18-point k-mesh for the optics, 241 bands, k·p interpolation between the k-points): 23 s on 16 vCPUs (AMD EPYC).", "r²SCAN+rVV10 single point with independent-particle optics (60 atoms, 36 k-points, 1 k-point for the optics, 106 empty bands): 21 s on 16 vCPUs (AMD EPYC).", "Together these used 22 vCPU-minutes."]}}